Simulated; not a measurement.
{"formula": "Sr3PoSe2", "space_group": "P-3m1", "property": "refractive index and optical absorption", "method": {"name": "r²SCAN with spin–orbit coupling, by independent particles, with the shift that would give HSE06's gap without the coupling, and without excitons, local fields or phonons", "program": "dft", "known_error": "In our tests it missed 15 measured gaps of compounds of Tl, Pb or Bi by 0.4 eV on average, mostly too low, and eight refractive indices were 4% too high."}, "notes": ["Each transition is smeared by 0.1 eV, which limits how well an onset is placed.", "The remaining notes are on the crystal's structure and ground state.", "Nearly all the compounds of Po from which the hull is built are copies of like elements' compounds, so a missing competing phase is likelier than usual.", "Without spin–orbit coupling, the gap in r²SCAN+rVV10 of a compound of Pb, Bi or Po can be far wider than the real one, as it is in PbTe and Bi₂Te₃.", "With spin–orbit coupling a gap in r²SCAN+rVV10 is usually too narrow, so it needn't be nearer the real one than the gap without."], "values": {"refractive_index_at_long_wavelengths": 2.34, "electronic_permittivity": 5.48, "refractive_index_at_589_nm": 2.59, "refractive_index_at_589_nm_by_polarisation": {"across c": 2.6, "along c": 2.57}, "birefringence_at_long_wavelengths": 0.009, "birefringence_at_589_nm": 0.024, "abbe_number": null, "onset_of_direct_absorption_at_1_per_μm_eV": 2.29, "onset_above_band_gap_eV": 0.83, "onset_of_direct_absorption_at_10_per_μm_eV": 3.15, "direct_absorption_at_589_nm_per_μm": 0, "efficiency_of_an_ideal_solar_cell_0.5_μm_thick_by_direct_absorption_percent": 10.0}, "structure": {"cell": {"a": 4.539, "c": 11.173}, "sites": [["Sr", "1a", 0, 0, 0], ["Sr", "2d", "1/3", "2/3", 0.3147], ["Po", "1b", 0, 0, 0.5], ["Se", "2d", "1/3", "2/3", 0.8424]], "relaxed_in": "r²SCAN+rVV10", "starting_structure": "a guess, made by putting other elements into another crystal's structure, with its cell estimated from like compounds, by learned potentials and a fit to DFT's volumes"}, "ground_state": {"method": "r²SCAN+rVV10", "program": "dft", "energy_above_hull_meV_per_atom": 25, "magnetic_order": "none"}, "notes_on_the_results": {"notes": ["Every transition is moved up by 0.23 eV, which without the coupling would make the least direct gap 2.67 eV, as in HSE06. The coupling narrows r²SCAN's least direct gap by 0.53 eV, to 1.91 eV, which the shift makes 2.14 eV. It narrows r²SCAN's band gap by 0.65 eV, and the same change turns the 2.12 eV in HSE06 into 1.47 eV.", "The polarisations' onsets lie close together: their spread, from where one reaches 1 per μm to where all do, is 0.08 eV.", "Up to 9 eV, the mean ε₂, smoothed by 0.1 eV, has a peak of 7.3 at 5.6 eV.", "The mean index rises by 0.2127 from 656 to 486 nm, for an Abbe number of 7.5, which doesn't count, since the crystal absorbs at or near those wavelengths.", "Sunlight (AM1.5G) offers 30.2 mA/cm² above the band gap of 1.47 eV, of which a film 500 nm thick on a mirror, with no reflection at its front, absorbs 9.6 by direct transitions. With only the radiative loss of a perfect absorber with that gap, a film's efficiency would be 10.0%. With so indirect a gap a real film also absorbs with a phonon's help, as silicon does, and could be far more efficient.", "Without the coupling, by the same functional and shift, absorption would reach 1 per μm at 2.67 eV, which is 0.55 eV above its band gap of 2.12 eV; the spread between polarisations would be 0.47 eV; the index at 589 nm would be 2.49; a film's efficiency would be 6.8%."]}, "run_times": {"this_property": ["r²SCAN single point, 2 runs (6 atoms): 3 s (50 k-points) and 17 s (243 k-points) on 4 vCPUs.", "r²SCAN single point with band energies, 2 runs (6 atoms, 50 k-points): 11 s (bands at 20 k-points) and 18 s (bands at 52 k-points) on 4 vCPUs (Intel Xeon).", "HSE06 single point with band energies (6 atoms, 50 k-points, bands at 1 k-point): 18 s on 16 vCPUs (Intel Xeon).", "r²SCAN+SOC single point with band energies (6 atoms, 50 k-points, with a search for the band edges over many further k-points): 1.9 min on 16 vCPUs (Intel Xeon).", "r²SCAN+SOC single point with independent-particle optics (6 atoms, 144 k-points, 9,216-point k-mesh for the optics, 100 empty bands): 28 min on 32 vCPUs (Intel Xeon).", "r²SCAN single point with independent-particle optics (6 atoms, 144 k-points, 9,216-point k-mesh for the optics, 50 empty bands): 6.3 min on 16 vCPUs (Intel Xeon).", "r²SCAN single point with independent-particle optics (6 atoms, 72 k-points, 50 empty bands, k·p interpolation between the k-points): 7.6 min on 4 vCPUs (Intel Xeon).", "Together these used 18 vCPU-hours."]}}